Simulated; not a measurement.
{"formula": "WRhPdPt", "space_group": "P4mm", "property": "plasma frequency and Fermi velocity", "method": {"name": "r²SCAN", "program": "The DFT code and BoltzTraP2 26.3.1", "known_error": "In our tests on 28 metals, its plasma frequencies missed the measured ones by 13% in the median and were mostly too high, most of all in the magnets Fe and FeSn, at 1.7 and 2.6 times the measured."}, "notes": ["BoltzTraP2 interpolated the bands from 315 irreducible k-points. The sums over the Fermi surface are at 300 K, without spin–orbit coupling. The plasma frequency is Drude's, unscreened. All electrons are taken to have one mean free path λ, which isn't calculated. Correlations that make electrons heavier are left out."], "values": {"plasma_frequency_eV": 6.83, "rms_fermi_velocity_1e5_m_per_s": 6.1, "resistivity_times_mean_free_path_1e-16_ohm_m2": 6.65, "lowest_plasma_frequency_eV": 4.31, "highest_plasma_frequency_eV": 7.79, "resistivity_times_mean_free_path_along_best_axis_1e-16_ohm_m2": 5.19, "resistivity_times_mean_free_path_along_worst_axis_1e-16_ohm_m2": 15.1}, "structure": {"cell": {"a": 2.763, "c": 7.815}, "sites": [["W", "1a", 0, 0, 0], ["Rh", "1b", 0.5, 0.5, 0.2299], ["Pd", "1a", 0, 0, 0.4886], ["Pt", "1b", 0.5, 0.5, 0.7533]], "relaxed_in": "r²SCAN", "starting_structure": "a calculated one from the Alexandria database"}, "ground_state": {"method": "r²SCAN", "program": "dft", "energy_above_hull_meV_per_atom": 63, "magnetic_order": "none"}, "notes_on_the_results": {"notes": ["The plasma frequency is 7.79 eV in the ab plane and 4.31 along c, with a root mean square of 6.83. On their own k-mesh, these sums have 0.71 states per eV and atom at the Fermi level.", "The resistivity times λ is 5.19 × 10⁻¹⁶ Ω m² in the ab plane and 15.1 along c, with a harmonic mean of 6.65."]}, "run_times": {"this_property": ["r²SCAN single point with band energies, 3 runs (4 atoms, 726 k-points): from 9 s (bands at 126 k-points) to 13 s (bands at 315 k-points) on 4 vCPUs (AMD EPYC), summing to 33 s.", "BoltzTraP2, band interpolation and Boltzmann transport, 2 runs (4 atoms, 8 bands): 12 s (126 irreducible k-points) and 14 s (315 irreducible k-points) on 4 vCPUs (Intel Xeon).", "Together these used 3.9 vCPU-minutes."]}}